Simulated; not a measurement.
{"formula": "Cu5Ag3", "space_group": "P4/mmm", "property": "Bader charges", "method": {"name": "r²SCAN, with Bader's analysis of the density", "program": "our DFT code", "known_error": "In our tests on over 100 crystals, our DFT code's and VASP's mean charges of an element differed by 0.01 e in the median, and by about 0.3 e at most, in perchlorates, where our DFT code's match a calculation with all the electrons."}, "notes": ["Sites are numbered by element in the order of the structure's list, and are given only where an element's atoms differ by 0.05 e or more.", "A Bader charge is not an oxidation state: in a salt it's usually smaller, and in an alloy it also counts how the atoms share the space.", "Our own script averages the atoms' charges, and gives any maximum of the density on a bond between two like atoms of a non-metal or metalloid to those atoms.", "Electrons between the atoms, as in an electride, count as an atom's unless the density has a maximum there."], "structure": {"cell": {"a": 2.814, "c": 13.792}, "sites": [["Cu", "1a", 0, 0, 0], ["Cu", "2g", 0, 0, 0.2113], ["Cu", "2h", 0.5, 0.5, 0.1058], ["Ag", "1b", 0, 0, 0.5], ["Ag", "2h", 0.5, 0.5, 0.344]], "relaxed_in": "r²SCAN", "starting_structure": "a calculated one from the Open Quantum Materials Database"}, "values": {"mean_charges_e": {"Cu": 0.02, "Ag": -0.03}, "charges_of_unlike_sites_e": {"Cu1": 0.0, "Cu2": 0.05, "Cu3": -0.01}, "mean_basin_volumes_Å3": {"Cu": 11.8, "Ag": 16.7}}, "ground_state": {"method": "r²SCAN", "program": "our DFT code", "energy_above_hull_meV_per_atom": 54, "magnetic_order": "none"}, "run_times": {"this_property": ["Our DFT code, r²SCAN single point with Bader charges (8 atoms, 784 k-points): 32 s on 4 vCPUs (AMD EPYC)."]}}